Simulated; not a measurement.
{"formula": "Nb3WCr8", "space_group": "P3m1", "property": "orbital make-up of the electronic states", "method": {"name": "r²SCAN, with Löwdin's projections of the states", "program": "our DFT code", "known_error": "In our tests on 61 crystals, our DFT code and VASP agreed within 0.05 eV on a centre and 1 point on a share nine times in ten, but another choice of orbitals often changes a share by 10 to 60% of itself, and typically moves a centre by 0.1 eV, or by 0.3 for an early metal's d and 0.7 for a metal's p."}, "notes": ["Our DFT code projects the states on free atoms' orbitals, made orthogonal by Löwdin's method, and our own script averages over energy, so counts and shares are approximate.", "A shell's centre is the mean energy of the middle 80% of its filled states, over all its element's atoms, and its marks are the means around their 10% and 90% points. Its count includes its share of the bonds, so a formally empty shell has one too.", "Energies are from the Fermi level, and states are counted down to −17 eV. A shell may have gaps between its marks, so its centre is a mean and needn't be a level. Weight in a distant band can pull a mark far out, and the centre too.", "Densities of states are of both spins, and are converged to about 5%, except beside narrow peaks and in dips. Those at the Fermi level are averaged over about 0.1 eV, so beside a steep edge they take in its tail.", "The rest of the states lies in shells that aren't named, such as most elements' outer s, or in no orbital, as between the atoms. Most metals' empty p shells aren't projected on, so their neighbours' counts and shares take in part of that weight.", "These states are calculated without spin–orbit coupling, which would split W 5d.", "The remaining notes are on the crystal's structure and ground state.", "r²SCAN puts the magnetic metals Cr, Fe and Co too low in energy beside many of their compounds, so one that has been made can seem unstable, most of all where that element is among its competing phases."], "caution": "The crystal's structure or ground state is in some doubt; see the notes after the results.", "structure": {"cell": {"a": 4.863, "c": 7.98}, "sites": [["Nb", "1a", 0, 0, 0], ["Nb", "1a", 0, 0, 0.3823], ["Nb", "1b", "1/3", "2/3", 0.5055], ["W", "1b", "1/3", "2/3", 0.8858], ["Cr", "1c", "2/3", "1/3", 0.4448], ["Cr", "1c", "2/3", "1/3", 0.9412], ["Cr", "3d", 0.4965, 0.5035, 0.1908], ["Cr", "3d", 0.8367, 0.1633, 0.6957]], "relaxed_in": "r²SCAN", "starting_structure": "a calculated one from the Alexandria database"}, "values": {"filled_shells": {"Nb 4d": {"electrons_per_atom": 4.2, "centre_eV": -2.44, "lower_mark_eV": -4.3, "upper_mark_eV": -0.9}, "W 5d": {"electrons_per_atom": 4.8, "centre_eV": -2.63, "lower_mark_eV": -4.3, "upper_mark_eV": -0.9}, "Cr 3d": {"electrons_per_atom": 5.1, "centre_eV": -2.14, "lower_mark_eV": -3.9, "upper_mark_eV": -0.6}}, "states_at_the_fermi_level_per_eV_per_atom": 0.95, "mean_states_per_eV_per_atom_in_ranges_from_the_fermi_level": {"−1.5 to 0 eV": 0.93, "−0.3 to 0 eV": 0.85, "0 to 0.3 eV": 1.33, "0 to 1.5 eV": 1.28}, "shares_at_the_fermi_level_percent": {"Cr 3d": 67, "Nb 4d": 19, "W 5d": 8, "the rest": 6}, "states_at_the_fermi_level_per_eV_per_atom_of_its_element": {"Nb 4d": 0.72, "W 5d": 0.9, "Cr 3d": 0.96}}, "ground_state": {"method": "r²SCAN", "program": "our DFT code", "energy_above_hull_meV_per_atom": 210, "magnetic_order": "antiferromagnetic", "kind_of_order_is_decided_in_this_method": false}, "notes_on_the_results": {"notes": ["Within 1.5 eV of the Fermi level the density of states, per eV and atom and averaged over about 0.1 eV, is highest (1.70) at +1.30 eV. Within 1.5 eV of the Fermi level it is lowest (0.62) at −0.50 eV.", "The remaining notes are on the crystal's structure and ground state.", "The magnetic order is undecided, since the lowest states are too close to rank with confidence. DFT often gives a metal weak moments that the real one lacks, so this one's may not be real."]}, "run_times": {"this_property": ["Our DFT code, r²SCAN single point with density of states (24 atoms, 320 k-points, 1,764-point k-mesh for the density of states, spin-polarised): 14 min on 16 vCPUs (AMD EPYC)."]}}